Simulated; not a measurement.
{"formula": "NaSbS2", "space_group": "C2/c", "property": "point defect", "of": {"defect": "Na vacancy"}, "method": {"name": "r²SCAN supercell at one k-point, searched from several starting structures in PBEsol, corrected for its size, and set against HSE06's band edges", "program": "VASP 6.6.1, with our DFT code for the band edges and the permittivity, and pydefect 0.10.1 for the correction", "known_error": "This sort of defect wasn't checked systematically, but donors' levels deeper than 0.1 eV were 0.4 eV from measured ones on average, and anion vacancies' 0.6 eV; formation energies were 0.5 eV off for Schottky and Frenkel pairs, nearly all in halides, and a like calculation of neutral oxygen vacancies was 0.8 eV off."}, "notes": ["Charges from +1 to −1 were calculated, in a supercell of 48 atoms whose images lie 10.8 Å apart. There, at one mean-value k-point, away from Γ, VASP relaxed eight defect structures with PBEsol, and then, with r²SCAN, the best at each charge that the defect held. A relaxation stops, often at its first step in the second functional, once it is predicted to gain under 4 meV more in the first or 8 meV in the second, and that gain is counted. One that runs out of steps may have up to 50 meV left. The size correction (after Kumagai and Oba) uses a static permittivity of 9 to 54 by axis.", "Only the nearest neighbours are listed, so longer bonds may be left out.", "The remaining notes are on the crystal's structure and ground state.", "The gap in r²SCAN is typically 20 to 30% too narrow, by our tests."], "values": {"host_band_gap_eV": 1.57, "stable_charges": [0, -1], "transition_levels": [{"charges": "0/-1", "above_valence_band_eV": 0.02, "below_conduction_band_eV": 1.56, "kind": "shallow acceptor"}], "formation_energy_with_fermi_level_at_valence_band_top_eV": {"+1": 1.34, "0": 0.68, "-1": 0.69}, "formation_energy_with_fermi_level_in_mid_gap_eV": -0.09, "growth_for_these_energies": {"favours_the_defect": "most", "chemical_potentials_from_elements_at_0_K_eV": {"Na": -2.47}, "in_equilibrium_with": ["elemental S", "solid Sb₂S₃ from the Materials Project"]}, "opposite_growth": {"chemical_potentials_from_elements_at_0_K_eV": {"Na": -1.68}, "in_equilibrium_with": ["elemental Sb", "solid Na₃SbS₃ (structure by analogy)"], "adds_to_formation_energy_eV": 0.8}}, "structure": {"cell": {"a": 8.285, "b": 8.328, "c": 6.863, "beta": 124.58}, "sites": [["Na", "4e", 0, 0.1343, 0.25], ["Sb", "4e", 0, 0.6015, 0.25], ["S", "8f", 0.2213, 0.4114, 0.2407]], "relaxed_in": "r²SCAN", "starting_structure": "a measured one from the Crystallography Open Database"}, "ground_state": {"method": "r²SCAN", "program": "our DFT code", "energy_above_hull_meV_per_atom": 0, "magnetic_order": "none"}, "notes_on_the_results": {"notes": ["Aligned by the mean electrostatic potential, HSE06's valence-band top lies 0.24 eV below r²SCAN's, and its conduction-band bottom 0.16 eV above r²SCAN's, whose gap is 1.18 eV with the supercell's settings. These values leave out spin–orbit coupling, which narrows the ground state's gap by 0.05 eV. Unless it is said below, a deep level stays put while those edges move, so its depth changes by that edge's shift.", "The level (0/−1) is shallow: no deeper state of its hole was found by a search that began in PBEsol, and a hydrogen-like model with a calculated band mass of 0.39 free-electron masses binds it by roughly 0.019 eV. No positive state was found to be stable in the gap (though the crossing (+1/−1) lies only 0.33 eV inside the valence band).", "At a charge of −1, its 6 nearest S (at first 2.92 to 2.97 Å away) move about 0.1 Å outwards.", "At a charge of +1 it or the atoms near it can rearrange, but the best such structure that was found misses being stable by 0.67 eV where it comes nearest: one S atom nearby moves 1.0 Å towards the site, and then has 1 S at 2.08 Å and 1 Sb at 2.51 Å, while one other S atom moves 0.9 Å towards the site.", "With the Fermi level less than 0.88 eV below the conduction-band bottom its energy is below zero, so it would form until it had pushed the Fermi level back.", "The remaining notes are on the crystal's structure and ground state.", "The crystal's relaxation began in space group P-1 with 8 atoms in the primitive cell, and ended within 0.03 Å of the higher symmetry of space group C2/c."]}, "run_times": {"this_property": ["Our DFT code, r²SCAN single point, 2 runs (8 atoms): 5 s (4×4×4 k-mesh) and 21 s (240 k-points) on 4 vCPUs (Intel Xeon 6975P-C).", "Our DFT code, r²SCAN single point with band energies, 2 runs (8 atoms): 7 s (100 k-points, bands at 4 k-points) and 15 s (4×4×4 k-mesh, bands at 198 k-points) on 4 vCPUs (Intel Xeon 6975P-C).", "Our DFT code, HSE06 single point with band energies (8 atoms, 100 k-points, bands at 2 k-points): 1.7 min on 16 vCPUs (AMD EPYC).", "Our DFT code, r²SCAN DFPT Γ-point phonons, permittivity and Born charges with their ground state (8 atoms, 150 k-points, 448-point k-mesh for the density and further k-points of its own for the field's response): 2.0 min on 16 vCPUs (AMD EPYC).", "pydefect, finite-size charge corrections, 7 runs: 2 to 3 s each on 4 vCPUs (AMD EPYC), summing to 17 s.", "Its runs, timed or not, include those on the perfect crystal, and any on an element, but not those behind its hull of competing phases."]}}